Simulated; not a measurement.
{"formula": "La2ZnSn", "space_group": "P4/mmm", "property": "electric field gradients and quadrupole couplings", "method": {"name": "r²SCAN", "program": "dft", "known_error": "In our tests on 74 crystals, 83 quadrupole couplings of various elements lay typically 10% from the measured ones, and within 25% four times in five, though small ones can be far off."}, "notes": ["The gradients are for atoms at rest. Vzz is the tensor's principal value of largest size. A coupling is the size of eQVzz/h, for the isotope's tabulated quadrupole moment Q (Stone, IAEA, INDC(NDS)-0833, 2021).", "Spin–orbit coupling is left out, which can move the gradients at and beside Sn. In our tests it moved some heavy elements' by next to nothing, and Bi's in Bi₂Se₃ by over half."], "caution": "Some of these results are doubtful; see the notes after them.", "structure": {"cell": {"a": 5.261, "c": 4.179}, "sites": [["La", "2e", 0, 0.5, 0.5], ["Zn", "1a", 0, 0, 0], ["Sn", "1c", 0.5, 0.5, 0]], "relaxed_in": "r²SCAN", "starting_structure": "a calculated one from the Alexandria database"}, "values": {"sites": {"La": {"Vzz_1e21_V_per_m2": 6.55, "asymmetry": 0.35, "Vzz_axis": "at right angles to c", "isotope": "139La", "quadrupole_coupling_size_MHz": 32.6, "highest_NQR_line_MHz": 6.91}, "Zn": {"Vzz_1e21_V_per_m2": -2.74, "asymmetry": 0.0, "isotope": "67Zn", "quadrupole_coupling_size_MHz": 8.1, "highest_NQR_line_MHz": 2.43}, "Sn": {"Vzz_1e21_V_per_m2": -7.42, "asymmetry": 0.0}}}, "ground_state": {"method": "r²SCAN", "program": "dft", "energy_above_hull_meV_per_atom": 104, "magnetic_order": "none"}, "notes_on_the_results": {"notes": ["At Zn and Sn, a coarser mesh of k-points may change the gradient by up to a quarter, or by 0.04 × 10²¹ V/m² where it is small."]}, "run_times": {"this_property": ["r²SCAN single point with electric field gradients (4 atoms, 8,550 k-points): 9 s on 16 vCPUs (AMD EPYC).", "r²SCAN single point with electric field gradients (4 atoms, 3,380 k-points): 52 s on 4 vCPUs (Intel Xeon).", "Together these used 5.9 vCPU-minutes."]}}